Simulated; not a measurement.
{"material": "amorphous B₆₅Si₃₅ oxide", "family": "silicate glasses and oxynitrides", "design": {"base": "Si", "second": "B", "second_percent": 65, "third": null, "third_percent": 0, "fourth": null, "fourth_percent": 0, "nitrogen": 0}, "nominal_atomic_percent": {"B": 24.3, "O": 62.62, "Si": 13.08}, "method": "One cell of this glass, which learned potentials quenched from the melt and DFT then relaxed. One cell's values scatter about the glass's. Springs kept the hot anions from pairing. So fast a quench leaves more disorder than a real glass has, and the composition may really crystallise or unmix. VASP then calculated the cells in r²SCAN+rVV10 at one k-point, without spin. A cell counts as relaxed if no force is over 0.15 eV/Å. A learned potential proposes how the ions follow a strain or a field, and directions in which it slides are pinned. That can leave one cell's modulus a fifth too high. The moduli are Voigt's averages, an upper bound. Neighbours are counted within 1.32 times the cation's usual distance to its three nearest anions, and their means are over the cations. The mean bond length averages each kind of bond's median. The formation energy is from the elements' crystals and molecules, whose runs had their own cutoff and k-meshes, with no correction. The electrons' responses are plain r²SCAN's. The spectrum is of independent electrons on a finer mesh, with the empty bands raised by HSE06's shift. Tauc's line is fitted where α is 30,000 to 200,000 per cm, and no gap is given where it ends well below the cells' lowest transitions. The index is at 633 nm, from ε∞ in a finite field, with that spectrum's dispersion.", "check_against_measurements": {"summary": "Against measurements on dense films and bulk glasses of oxides and oxynitrides, this method's mean error, and its root-mean-square error in a change, were: density 1% low and 5% (45 cases); Young's modulus 18% low and 21% (29 cases); index 1% high and 3% (34 cases); dielectric constant κ 3% low and 37% (76 cases); Tauc gap 13% low and 23% (31 cases, and 1 with no value). Over amorphous materials of all sorts, they were 1% high and 2% for 50 bond lengths, and 1% high and 13% for 53 coordination numbers. No formation energy or thermal conductivity was compared.", "properties": {"density": {"bar": "met", "least_change_taken_as_resolved": "12%"}, "Young's modulus": {"bar": "missed, with an error in a change of 21% (23% among films), against a bar of 11% and 64% for predicting no change", "least_change_taken_as_resolved": "26%"}, "refractive index": {"bar": "missed, with an error in a change of 4.1% among films, against a bar of 3.5% and 19% for predicting no change", "least_change_taken_as_resolved": "7%"}, "dielectric constant κ": {"bar": "missed, with an error in a change of 37% (45% among films), against a bar of 15% and 90% for predicting no change", "least_change_taken_as_resolved": "57%"}, "Tauc gap": {"bar": "missed, with an error in a change of 23%, against a bar of 9% and 39% for predicting no change", "least_change_taken_as_resolved": "26%"}, "mean bond length": {"bar": "missed, with an error in a change of 2.7% among films, against a bar of 2% and 22% for predicting no change", "least_change_taken_as_resolved": "4%"}, "mean coordination number": {"bar": "missed, with an error in a change of 13% (15% among films), against a bar of 10% and 69% for predicting no change", "least_change_taken_as_resolved": "17%"}}}, "atoms_in_the_cell": {"B": 24, "O": 62, "Si": 13}, "density_g_per_cm3": 1.972, "youngs_modulus_gpa": 32.231, "mean_coordination": 3.351, "mean_bond_length_angstrom": 1.474, "formation_energy_ev_per_atom": -2.691, "static_dielectric_constant": 3.384, "refractive_index": 1.458, "tauc_gap_ev": 8.347, "bulk_modulus_gpa": 17.465, "shear_modulus_gpa": 13.515, "electronic_dielectric_constant": 2.103, "hse06_gap_between_levels_at_gamma_ev": 7.66, "failures": [], "structure_from_the_learned_potential": {"cubic_cell_side_angstrom": 11.098, "positions_angstrom": {"B": [[2.69, 10.72, 7.991], [6.054, 6.083, 1.679], [0.209, 7.921, 9.551], [8.713, 5.178, 10.308], [8.765, 1.009, 8.021], [10.311, 10.847, 0.721], [3.876, 1.651, 0.515], [5.06, 4.597, 9.402], [2.627, 3.63, 1.467], [1.642, 1.804, 8.592], [4.606, 6.543, 10.978], [9.328, 3.987, 3.427], [10.659, 0.597, 9.527], [0.493, 3.953, 2.453], [1.84, 5.833, 1.94], [3.334, 10.453, 0.291], [1.123, 2.636, 5.399], [0.773, 9.558, 5.536], [1.357, 8.689, 7.644], [6.679, 11.003, 2.993], [8.438, 5.425, 1.576], [5.908, 1.341, 4.64], [3.121, 3.738, 8.128], [5.397, 0.185, 10.575]], "O": [[1.463, 3.104, 1.963], [2.353, 1.959, 5.439], [9.172, 5.002, 0.504], [6.046, 3.858, 8.821], [4.463, 10.268, 10.617], [2.662, 0.89, 8.507], [2.034, 7.165, 1.793], [1.443, 8.635, 6.276], [7.35, 6.213, 1.323], [6.237, 10.088, 6.952], [8.716, 5.064, 2.851], [0.246, 10.647, 6.208], [8.589, 4.069, 9.535], [0.759, 7.674, 8.311], [7.781, 1.855, 8.43], [10.048, 8.424, 9.625], [6.125, 7.516, 6.525], [11.007, 2.12, 5.588], [6.676, 10.432, 1.754], [5.628, 5.098, 2.531], [6.762, 7.804, 3.99], [3.633, 2.911, 0.933], [1.428, 3.993, 5.231], [0.686, 5.317, 2.461], [3.653, 10.375, 7.121], [0.349, 1.469, 8.828], [10.911, 10.338, 1.843], [4.555, 6.47, 4.558], [6.701, 10.987, 10.332], [2.818, 4.988, 1.475], [8.302, 8.826, 5.87], [7.204, 10.357, 4.075], [1.78, 9.774, 8.388], [8.757, 3.437, 4.525], [6.467, 4.8, 4.973], [3.039, 0.601, 0.788], [3.748, 4.268, 9.199], [4.939, 0.616, 5.27], [0.597, 9.389, 4.193], [5.123, 6.906, 1.091], [11.073, 0.112, 10.744], [0.877, 7.657, 10.688], [3.64, 3.916, 6.868], [5.029, 1.463, 10.889], [8.959, 11.05, 0.712], [6.57, 2.262, 5.368], [9.048, 0.85, 6.684], [6.132, 1.128, 3.278], [3.447, 7.122, 10.553], [2.537, 9.416, 0.601], [9.442, 0.294, 8.993], [9.237, 8.862, 3.346], [7.698, 8.492, 8.466], [10.455, 3.399, 2.934], [1.914, 3.112, 8.334], [4.656, 9.091, 5.061], [9.881, 0.187, 4.173], [4.035, 3.89, 4.275], [7.884, 8.754, 11.07], [7.91, 3.964, 6.946], [5.342, 5.637, 10.237], [8.418, 6.401, 9.803]], "Si": [[5.168, 5.046, 4.064], [10.44, 9.983, 3.345], [4.874, 10.341, 6.094], [8.501, 8.006, 9.772], [7.576, 10.285, 0.403], [3.002, 3.492, 5.445], [7.563, 3.457, 8.442], [10.294, 0.675, 5.669], [7.447, 3.616, 5.446], [5.482, 7.696, 5.03], [7.122, 8.723, 7.011], [7.922, 8.914, 4.282], [2.29, 7.851, 0.347]]}}, "structure_relaxed_by_dft": {"cubic_cell_side_angstrom": 11.082, "positions_angstrom": {"B": [[2.709, 10.656, 8.024], [6.096, 6.124, 1.738], [0.018, 8.038, 9.625], [8.64, 5.115, 10.338], [8.747, 0.975, 7.928], [10.281, 10.694, 0.637], [3.903, 1.783, 0.467], [5.089, 4.596, 9.423], [2.685, 3.743, 1.478], [1.652, 1.778, 8.565], [4.666, 6.569, 11.012], [9.363, 3.961, 3.47], [10.646, 0.53, 9.439], [0.551, 4.017, 2.495], [1.819, 5.937, 1.893], [3.349, 10.562, 0.235], [1.134, 2.588, 5.343], [0.711, 9.48, 5.49], [1.106, 8.797, 7.645], [6.599, 11.011, 2.977], [8.463, 5.434, 1.647], [5.884, 1.299, 4.732], [3.139, 3.732, 8.123], [5.393, 0.319, 10.46]], "O": [[1.545, 3.19, 2.007], [2.373, 1.918, 5.429], [9.124, 4.958, 0.545], [6.075, 3.86, 8.829], [4.447, 10.392, 10.493], [2.684, 0.875, 8.458], [1.947, 7.265, 1.674], [1.35, 8.595, 6.3], [7.406, 6.278, 1.441], [6.323, 9.991, 7.02], [8.758, 5.053, 2.913], [0.184, 10.59, 6.134], [8.615, 4.011, 9.543], [0.135, 8.065, 8.254], [7.791, 1.833, 8.381], [9.897, 8.241, 10.223], [6.246, 7.426, 6.541], [11.005, 2.067, 5.517], [6.573, 10.537, 1.697], [5.64, 5.1, 2.534], [6.741, 7.742, 3.981], [3.687, 3.041, 0.909], [1.446, 3.951, 5.17], [0.69, 5.389, 2.45], [3.73, 10.224, 7.266], [0.358, 1.443, 8.797], [10.905, 10.243, 1.772], [4.567, 6.4, 4.619], [6.7, 0.009, 10.26], [2.838, 5.109, 1.472], [8.344, 8.81, 5.784], [7.162, 10.3, 4.0], [1.719, 9.78, 8.389], [8.751, 3.351, 4.518], [6.49, 4.744, 4.96], [3.075, 0.726, 0.757], [3.777, 4.285, 9.178], [4.967, 0.541, 5.402], [0.551, 9.283, 4.148], [5.176, 6.947, 1.139], [11.039, 0.004, 10.646], [1.088, 7.763, 10.378], [3.634, 3.903, 6.848], [5.034, 1.601, 10.785], [8.923, 10.83, 0.63], [6.563, 2.224, 5.445], [8.998, 0.843, 6.58], [6.047, 1.126, 3.356], [3.554, 7.198, 10.545], [2.583, 9.509, 0.567], [9.447, 0.227, 8.863], [9.186, 8.803, 3.239], [7.951, 8.418, 8.398], [10.528, 3.425, 3.008], [1.943, 3.092, 8.35], [4.69, 9.005, 5.169], [9.856, 0.142, 4.071], [4.062, 3.832, 4.255], [7.496, 8.704, 10.99], [7.94, 3.962, 6.946], [5.366, 5.604, 10.304], [8.2, 6.305, 9.845]], "Si": [[5.186, 4.999, 4.064], [10.411, 9.898, 3.266], [4.927, 10.242, 6.212], [8.354, 7.907, 9.873], [7.45, 10.263, 0.353], [3.016, 3.453, 5.423], [7.581, 3.435, 8.435], [10.246, 0.644, 5.571], [7.46, 3.566, 5.461], [5.515, 7.615, 5.083], [7.248, 8.648, 6.996], [7.897, 8.869, 4.21], [2.347, 7.952, 0.257]]}}, "run_times": ["melt and quench on the learned potential PET-MAD-S 1.6 (with VASP's single points, to correct its pressure), 6 runs (99 atoms): 6,152 to 10,093 s each on 4 vCPUs (AMD EPYC).", "r²SCAN+rVV10 relaxation in VASP, 6 runs (99 atoms): 275 to 1,279 s each on 16 vCPUs (AMD EPYC, Intel Xeon).", "r²SCAN response to a field in VASP, 4 runs (99 atoms): 839 to 1,446 s each on 16 vCPUs (AMD EPYC).", "r²SCAN response to a field in VASP (again, by damped steps, as the Born charges had missed their sum rule), 4 runs (99 atoms): 1,218 to 2,080 s each on 16 vCPUs (AMD EPYC, Intel Xeon).", "r²SCAN+rVV10 force constants in VASP, 4 runs (99 atoms): 429 to 617 s each on 16 vCPUs (AMD EPYC, Intel Xeon).", "r²SCAN+rVV10 elastic constants in VASP, 6 runs (99 atoms): 651 to 1,159 s each on 16 vCPUs (AMD EPYC).", "HSE06 levels in VASP, 4 runs (99 atoms): 124 to 151 s each on 16 vCPUs (AMD EPYC, Intel Xeon).", "r²SCAN optical spectrum in VASP, 4 runs (99 atoms): 510 to 611 s each on 16 vCPUs (AMD EPYC)."]}